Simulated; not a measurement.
{"formula": "Tl2Ni2O5", "space_group": "P4/mmm", "property": "relaxed structure and formation energy", "method": {"name": "r²SCAN+U (U = 2.4 eV on Ni)", "program": "our DFT code", "known_error": "On oxides and halides with a U in our tests, it missed measured formation enthalpies by 0.03 eV per atom and volumes by 1% on average. Its competing phases and elements may have used any of our builds. Put on one zero, their energies agreed within 0.13 meV per atom in nine of ten, but about one magnetic run in fifty ended in another state."}, "notes": ["A learned potential took the relaxation's first steps, and DFT finished it. No distortion of lower symmetry was looked for, except any that an order of spins or orbitals brings, so the crystal may be unstable against one.", "The values with spin–orbit coupling rest on a further run, with no atom moved and the spins started along c. All the others leave it out. In our tests on six compounds, our DFT code and VASP differed by 0.01 eV per atom on average in the coupling's effect on the formation energy.", "The hull is built from a list of measured and predicted phases of these elements, in the same method. Most of those were relaxed by a learned potential and then loosely by DFT, which in a few left the potential's cell as it was.", "The energies of the metals with a U, and of O₂, F₂ and Cl₂, each have a shift that is fitted to measured formation enthalpies.", "The states at the Fermi level are averaged over about 0.1 eV.", "A label such as Tl1 counts that element's sites, in the structure's order.", "The formation energy is relative to hcp Tl, Ni's fitted energy and O₂'s fitted energy.", "Our list of phases has no other structure of this formula, so none was compared.", "r²SCAN+U can choose the wrong magnetic order, or give one to a crystal that really has none."], "caution": "Some of these results are doubtful; see the notes after them.", "values": {"formation_energy_eV_per_atom": -0.778, "energy_above_hull_meV_per_atom": 255, "band_gap_eV": 0.0, "states_at_fermi_level_per_eV_per_atom": 0.29, "unenhanced_sommerfeld_coefficient_mJ_per_K2_per_mol_of_atoms": 0.67, "density_g_per_cm3": 9.24, "volume_Å3_per_atom": 12.11, "magnetic_order": "antiferromagnetic", "kind_of_order_is_decided_in_this_method": true, "net_moment_μB_per_formula_unit": 0.0, "formation_energy_with_spin_orbit_eV_per_atom": -0.748, "band_gap_with_spin_orbit_eV": 0.0, "states_at_fermi_level_with_spin_orbit_per_eV_per_atom": 0.28, "dimensions_of_bonding": 3, "is_polar": false, "nearest_neighbours_Å": {"Ni–O": 1.93, "Tl–O": 2.38}, "neighbours": {"Tl1": "12 O (4 at 2.67 and 8 at 3.03 Å)", "Tl2": "8 O at 2.38 Å [TlO₈ cube]", "Ni": "5 O (4 at 1.93 and 1 at 1.97 Å) [NiO₅ square pyramid]", "O1": "2 Ni at 1.97 Å (180° apart) and 4 Tl at 2.67 Å", "O2": "2 Ni at 1.93 Å (156° apart) and 4 Tl (2 at 2.38 and 2 at 3.03 Å)"}, "shortest_distances_of_other_pairs_Å": {"Tl–Ni": 3.25, "Ni–Ni": 3.7, "Tl–Tl": 3.78}, "lowest_mixture_of_other_formulas": [{"formula": "Tl2O3", "space_group": "Ia-3", "share_of_atoms": 0.556, "formation_energy_eV_per_atom": -0.872, "structure_is_from": "the Materials Project"}, {"formula": "NiO", "space_group": "Fm-3m", "share_of_atoms": 0.444, "formation_energy_eV_per_atom": -1.234, "structure_is_from": "the Materials Project"}], "energy_above_that_mixture_meV_per_atom": 255}, "structure": {"cell": {"a": 3.777, "c": 7.635}, "sites": [["Tl", "1a", 0, 0, 0], ["Tl", "1b", 0, 0, 0.5], ["Ni", "2h", 0.5, 0.5, 0.2578], ["O", "1c", 0.5, 0.5, 0], ["O", "4i", 0, 0.5, 0.3095]], "relaxed_in": "r²SCAN+U (U = 2.4 eV on Ni)", "before_relaxation": {"source": "a calculated one from the Open Quantum Materials Database", "space_group": "P4/mmm", "cell": {"a": 3.779, "c": 7.733}, "sites": [["Tl", "1a", 0, 0, 0], ["Tl", "1b", 0, 0, 0.5], ["Ni", "2h", 0.5, 0.5, 0.2566], ["O", "1c", 0.5, 0.5, 0], ["O", "4i", 0, 0.5, 0.311]]}}, "notes_on_the_results": {"notes": ["Through its 12 O, Tl1 shares faces with 6 Tl and 8 Ni, and corners with 12 Tl. Through its 8 O, Tl2 shares faces with 2 Tl, edges with 4 Tl and 8 Ni, and corners with 8 Tl. Through its 5 O, Ni shares faces with 4 Tl, edges with 4 Tl, and corners with 5 Ni (Ni–O–Ni 156 to 180°).", "Occupations of the d shells' natural orbitals, out of 1 for each spin, with U = 2.4 eV on Ni: Ni, majority 0.99, 0.98 × 3, 0.85 and minority 0.99 × 3, 0.25, 0.18.", "The electrons with a U may settle in several states, and this is the lowest that a search found in this cell.", "Its electrons could fill whole bands, but these overlap the next by at least 1.00 eV.", "The crystal comes out as a metal with its U, which suits insulators: a U favours moments, and an order of charges or orbitals that would open a gap can be missed."]}, "run_times": {"relaxation_and_ground_state": ["The learned potential PET-OMat, first guess at the structure, which DFT may not use (9 atoms): 6 s on 4 vCPUs (AMD EPYC).", "Our DFT code, r²SCAN+U single point, 18 runs: from 9 s (9 atoms, 72 k-points, spin-polarised) to 26 s (18 atoms, 96 k-points, spin-polarised, light settings) on 4 vCPUs (Intel Xeon), summing to 4.9 min.", "Our DFT code, r²SCAN+U single point, 2 runs (18 atoms, 128 k-points, spin-polarised, light settings): 5 to 9 s each on 16 vCPUs.", "Our DFT code, r²SCAN+U search for the lowest filling of the orbitals, 2 runs (9 atoms, 32 k-points, spin-polarised, light settings): 10 to 60 s each on 4 vCPUs (Intel Xeon).", "Our DFT code, r²SCAN+U relaxation, 6 runs (spin-polarised): from 8 s (9 atoms, 384 k-points, 6 steps) to 39 s (18 atoms, 196 k-points, 6 steps) on 16 vCPUs, summing to 93 s.", "Our DFT code, r²SCAN+U single point with band energies (9 atoms, 784 k-points, bands at 175 k-points, spin-polarised): 10 s on 16 vCPUs (AMD EPYC).", "Our DFT code, r²SCAN+U single point with density of states (9 atoms, 216 k-points, 1,728-point k-mesh for the density of states, spin-polarised): 8 s on 16 vCPUs (AMD EPYC).", "Our DFT code, r²SCAN+U+SOC single point with density of states (9 atoms, 216 k-points, 1,728-point k-mesh for the density of states): 60 s on 16 vCPUs (Intel Xeon).", "Together these used 74 vCPU-minutes."]}}